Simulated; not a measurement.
{"material": "amorphous SiO₂/largely crystalline HfO₂ with an oxide layer of Sn, at 10.9×10¹⁴ cations/cm²", "family": "thinner and thicker dipole layers between amorphous silica and largely crystalline hafnia", "design": {"dopant": "Sn", "codopant": null, "share": 50, "cations": 12}, "added_cations_1e14_per_cm2": {"Sn": 10.88}, "method": "Learned potentials made this structure. NEP89 quenched the two films, and PET-MAD relaxed them, and then, with every mass set to 25 u, melted the middle of the stack at 5000 K, held it at 3200 K for 4.5 ps, cooled it to 1400 K in 9 ps and then to 100 K, and relaxed it. r²SCAN at 500 eV (PAW, Γ point, dipole correction) then relaxed it for up to 12 steps, towards 0.12 eV/Å. Atoms tagged 0 stayed where the potentials put them, and those tagged 2 moved as one body. The undoped stacks' and crystalline oxides' values were calculated beforehand in the DFT code, with the same PAW files. A threshold shift is the vacuum step of a blank, which is the same stack with a layer of HfO₂, less this stack's. The blank's layer has as many cations as this one. What HSE06 adds to the blank is taken from a blank with eight. No cell was tested for whether bonds still join the silica to the hafnia.", "check_against_measurements": "At this dose the method failed its check. With La, Al and Y, mean shifts from the blank were 0.37 V off, where predicting no shift gives 0.29, though the three came out in the measured order. From the stack with no layer, which wasn't the check's zero, they were 0.20 V off. The measured values were interpolated or scaled from other doses, and the other elements and quantities are unchecked at this one. No measured shift was compared for Sn.", "limits": "There is no silicon channel, gate metal or fixed charge, and the layer was put at the interface by hand. The potentials have no explicit long-range electrostatics. PET-MAD's energies favour large dipoles more than r²SCAN's do, so it probably exaggerates differences between layers. The slab's free faces can set its gap. The melt's height is fixed by an assumed volume for each oxide, which the added thickness mostly repeats.", "note": "This is one small glass. Its step scatters from glass to glass by 0.6 to 1.2 V, depending on the layer, so only the mean of many is a prediction. A state's shares are as the DFT code divides it among the atoms, and another division would give other shares.", "zero_of_the_shifts": "The blank only adds HfO₂ to HfO₂, which should shift nothing, yet its vacuum step lies 0.41 ± 0.05 V from that of the stack with no layer, for an unknown cause. So the zero of these shifts is unsure by about that much, and those from the blank were mostly more negative than the measured ones.", "threshold_shift_of_all_cells_V": {"mean": 0.073, "standard_error": 0.07, "cells": 122, "mean_from_the_stack_with_no_layer": 0.473}, "r2SCAN": {"vacuum_step_hafnia_less_silica_eV": -2.192, "slab_gap_eV": 2.645, "highest_filled_state_shares": {"Si": 0.0, "O": 0.96, "Hf": 0.01, "Sn": 0.03}, "lowest_empty_state_shares": {"Si": 0.01, "O": 0.61, "Hf": 0.03, "Sn": 0.35}, "threshold_shift_V": 0.37, "largest_force_left_eV_per_angstrom": 0.099, "dopants": {"Sn": {"effective_coordination_number": 4.6, "oxygen_bond_angstrom": 2.008, "share_of_its_oxygens_on_Si": 0.28, "share_of_its_oxygens_on_Hf": 0.36}}, "Si_O_Si_bridges": 43, "oxygens_on_one_Si": 10, "O_O_bonds": 0}, "structure_from_the_learned_potentials": {"cell_angstrom": [10.5, 10.5, 31.0], "elements": "Si Si Si O O O O O Si O O O O O O O O O Si O Si O O O Si O O O O O Si O Si O O Si Si O Si Si Si O O O Si O O O Si O O Si O Si Si O O O O O O O O Si O O O Si Si O Si Si Hf O O Hf Hf O Hf O O O O O O Hf O Hf O Hf Hf O O Hf Hf O O O O Hf O O Hf O O O O Hf Hf Hf O Hf O O O O O Hf O O O O O Hf O Hf Hf O Hf O O O Hf O Hf O O O O O Hf O O O Sn O Sn O Sn Sn O O O O Sn Sn O O O O O O Sn Sn O O O O O Sn O O O O O Sn Sn O O Sn", "tags": "101000110010010110110100101010110101100011110110011011010001100101011000122122212221121222221212122211121121112211112121112121221111222221211121111111111111111111111111111111111111", "positions_angstrom": [[6.748, 8.027, 11.108], [5.356, 6.507, 6.035], [5.614, 1.474, 9.272], [4.18, 5.397, 5.874], [1.628, 4.806, 5.802], [1.114, 8.47, 7.969], [4.771, 2.164, 10.433], [5.56, 7.122, 14.783], [8.049, 5.33, 6.246], [6.78, 2.412, 8.699], [9.342, 10.28, 13.084], [6.089, 2.103, 6.183], [2.906, 4.525, 8.098], [5.363, 3.315, 12.566], [0.042, 10.028, 6.17], [9.793, 5.439, 12.116], [7.497, 6.601, 11.265], [6.75, 5.894, 5.441], [3.041, 5.52, 9.382], [7.168, 1.356, 11.731], [1.043, 8.726, 6.376], [5.655, 7.971, 9.884], [2.514, 9.02, 5.817], [9.442, 9.755, 8.503], [0.287, 1.643, 9.746], [4.476, 9.098, 7.721], [5.916, 8.266, 12.45], [7.927, 3.803, 6.755], [1.032, 0.751, 12.519], [8.487, 1.21, 6.952], [8.429, 5.28, 11.265], [1.798, 1.077, 10.223], [0.017, 8.71, 9.126], [1.842, 7.305, 15.294], [3.513, 2.834, 6.161], [4.303, 3.414, 11.32], [2.355, 1.316, 11.764], [0.571, 7.324, 5.716], [4.574, 1.642, 6.534], [4.758, 7.742, 8.555], [6.945, 2.754, 12.53], [0.254, 3.132, 10.35], [6.524, 0.19, 9.616], [7.582, 2.446, 13.984], [0.358, 5.767, 6.155], [2.723, 2.986, 11.737], [0.334, 9.296, 10.689], [5.62, 6.753, 7.617], [9.351, 6.058, 8.681], [1.722, 5.689, 10.266], [8.832, 4.966, 9.719], [4.083, 9.208, 6.14], [4.152, 4.79, 10.434], [2.136, 8.488, 14.237], [9.804, 0.37, 7.374], [9.721, 7.374, 9.487], [4.896, 7.964, 5.416], [0.142, 5.61, 7.776], [4.504, 1.344, 8.139], [9.298, 1.012, 10.279], [3.509, 8.153, 13.432], [0.369, 1.413, 8.079], [4.37, 0.25, 5.716], [5.084, 8.332, 13.808], [9.456, 5.36, 5.42], [0.095, 2.459, 14.819], [3.315, 7.041, 8.721], [0.225, 9.824, 12.283], [7.822, 0.326, 10.648], [8.207, 6.273, 7.567], [3.06, 4.377, 6.475], [7.349, 2.369, 7.163], [6.28, 7.363, 20.193], [9.856, 5.146, 25.528], [6.359, 7.953, 25.584], [8.216, 9.912, 21.337], [1.109, 9.104, 25.153], [9.858, 10.396, 25.529], [8.107, 3.853, 25.157], [1.176, 8.673, 19.88], [1.108, 7.634, 23.762], [1.106, 5.11, 23.57], [2.856, 5.146, 25.524], [1.236, 0.755, 19.784], [9.679, 6.269, 15.133], [2.858, 1.27, 24.054], [8.963, 0.345, 19.556], [8.11, 9.103, 25.157], [6.354, 2.703, 25.584], [6.357, 1.267, 24.059], [1.107, 3.854, 25.152], [8.105, 2.382, 23.771], [1.105, 3.334, 19.963], [2.858, 6.52, 24.054], [7.96, 4.632, 21.511], [4.616, 10.359, 23.571], [7.985, 2.981, 20.081], [2.858, 7.956, 25.579], [4.613, 5.11, 23.572], [4.608, 3.854, 25.154], [4.513, 3.369, 19.916], [2.818, 3.725, 21.713], [1.104, 10.081, 21.511], [8.108, 7.633, 23.768], [4.631, 8.695, 19.993], [4.416, 0.791, 19.796], [8.107, 5.107, 23.574], [2.906, 7.456, 20.361], [10.021, 7.368, 20.037], [2.801, 2.271, 20.172], [4.61, 7.634, 23.766], [9.855, 1.268, 24.057], [2.849, 1.008, 21.894], [9.795, 3.673, 21.589], [9.595, 3.038, 18.122], [6.365, 6.205, 21.922], [8.107, 10.358, 23.574], [6.111, 2.172, 20.072], [6.357, 5.144, 25.531], [9.893, 0.961, 21.858], [6.219, 3.588, 21.718], [1.298, 6.183, 20.013], [1.106, 10.359, 23.57], [9.918, 2.204, 20.035], [9.861, 7.955, 25.58], [4.656, 10.082, 21.5], [4.611, 9.104, 25.155], [1.105, 2.383, 23.763], [1.048, 4.777, 21.445], [4.682, 0.755, 16.694], [6.339, 2.929, 18.038], [9.727, 6.188, 21.698], [6.359, 6.517, 24.058], [4.608, 2.384, 23.765], [9.857, 6.519, 24.056], [6.358, 10.394, 25.533], [2.859, 10.396, 25.523], [9.538, 6.105, 18.46], [2.856, 2.706, 25.578], [2.891, 6.262, 21.988], [4.554, 4.796, 21.48], [10.069, 8.771, 17.85], [9.858, 2.705, 25.582], [9.916, 8.882, 21.653], [9.094, 1.23, 14.492], [4.56, 4.77, 16.591], [8.035, 4.235, 18.212], [0.934, 8.641, 13.146], [4.847, 9.757, 18.1], [8.329, 10.056, 17.73], [7.735, 8.451, 16.667], [2.865, 8.957, 21.757], [8.13, 8.244, 19.901], [0.58, 0.8, 17.013], [3.823, 0.572, 14.68], [0.989, 5.571, 14.919], [7.872, 9.224, 11.004], [6.418, 8.896, 21.65], [5.559, 7.732, 17.975], [5.298, 9.777, 14.519], [2.31, 9.873, 15.082], [6.399, 0.915, 21.714], [1.258, 9.887, 18.137], [5.666, 6.372, 16.548], [4.499, 6.17, 20.002], [1.79, 4.858, 13.319], [2.787, 2.467, 18.025], [3.592, 0.746, 12.637], [7.491, 5.565, 16.786], [9.071, 7.048, 16.782], [7.355, 5.479, 19.727], [2.996, 9.016, 17.987], [8.307, 0.756, 16.205], [7.662, 3.968, 11.769], [1.378, 4.494, 16.489], [0.948, 4.488, 11.598], [1.299, 2.548, 16.438], [3.209, 2.376, 15.373], [6.603, 10.477, 18.726], [4.508, 2.842, 17.036]]}, "structure_after_r2SCAN": {"cell_angstrom": [10.5, 10.5, 31.0], "elements": "Si Si Si O O O O O Si O O O O O O O O O Si O Si O O O Si O O O O O Si O Si O O Si Si O Si Si Si O O O Si O O O Si O O Si O Si Si O O O O O O O O Si O O O Si Si O Si Si Hf O O Hf Hf O Hf O O O O O O Hf O Hf O Hf Hf O O Hf Hf O O O O Hf O O Hf O O O O Hf Hf Hf O Hf O O O O O Hf O O O O O Hf O Hf Hf O Hf O O O Hf O Hf O O O O O Hf O O O Sn O Sn O Sn Sn O O O O Sn Sn O O O O O O Sn Sn O O O O O Sn O O O O O Sn Sn O O Sn", "tags": "101000110010010110110100101010110101100011110110011011010001100101011000122122212221121222221212122211121121112211112121112121221111222221211121111111111111111111111111111111111111", "positions_angstrom": [[6.707, 8.051, 11.108], [5.356, 6.507, 6.035], [5.602, 1.498, 9.271], [4.18, 5.397, 5.874], [1.628, 4.806, 5.802], [1.114, 8.47, 7.969], [4.77, 2.214, 10.42], [5.186, 6.707, 14.284], [8.049, 5.33, 6.246], [6.78, 2.412, 8.699], [9.229, 10.329, 12.925], [6.089, 2.103, 6.183], [2.906, 4.525, 8.098], [5.22, 3.328, 12.582], [0.042, 10.028, 6.17], [9.738, 5.331, 12.112], [7.473, 6.645, 11.348], [6.75, 5.894, 5.441], [2.991, 5.537, 9.362], [7.148, 1.391, 11.796], [1.043, 8.726, 6.376], [5.659, 7.961, 9.867], [2.514, 9.02, 5.817], [9.442, 9.755, 8.503], [0.235, 1.616, 9.72], [4.476, 9.098, 7.721], [5.764, 8.373, 12.367], [7.927, 3.803, 6.755], [1.055, 0.629, 12.534], [8.487, 1.21, 6.952], [8.359, 5.291, 11.271], [1.727, 1.026, 10.189], [0.017, 8.71, 9.126], [1.654, 7.132, 15.14], [3.513, 2.834, 6.161], [4.201, 3.413, 11.311], [2.317, 1.228, 11.698], [0.571, 7.324, 5.716], [4.574, 1.642, 6.534], [4.758, 7.742, 8.555], [6.802, 2.823, 12.518], [0.198, 3.112, 10.277], [6.48, 0.216, 9.679], [7.38, 2.574, 14.0], [0.358, 5.767, 6.155], [2.657, 2.888, 11.704], [0.331, 9.305, 10.654], [5.62, 6.753, 7.617], [9.351, 6.058, 8.681], [1.632, 5.711, 10.188], [8.785, 4.998, 9.73], [4.083, 9.208, 6.14], [4.037, 4.804, 10.468], [1.89, 8.316, 14.075], [9.804, 0.37, 7.374], [9.712, 7.379, 9.488], [4.896, 7.964, 5.416], [0.142, 5.61, 7.776], [4.504, 1.344, 8.139], [9.252, 1.008, 10.282], [3.215, 8.062, 13.156], [0.369, 1.413, 8.079], [4.37, 0.25, 5.716], [4.789, 8.121, 13.599], [9.456, 5.36, 5.42], [-0.201, 2.51, 14.476], [3.315, 7.041, 8.721], [0.122, 9.796, 12.224], [7.781, 0.346, 10.696], [8.207, 6.273, 7.567], [3.06, 4.377, 6.475], [7.349, 2.369, 7.163], [5.885, 7.034, 19.651], [9.436, 4.769, 24.961], [5.939, 7.576, 25.016], [7.79, 9.578, 20.782], [0.689, 8.727, 24.586], [9.438, 10.019, 24.962], [7.686, 3.476, 24.59], [0.716, 8.334, 19.277], [0.688, 7.257, 23.195], [0.686, 4.733, 23.003], [2.436, 4.769, 24.957], [0.848, 0.41, 19.223], [9.457, 6.113, 14.68], [2.438, 0.893, 23.487], [8.6, 0.01, 19.027], [7.689, 8.726, 24.59], [5.934, 2.326, 25.017], [5.936, 0.89, 23.492], [0.687, 3.477, 24.585], [7.685, 2.006, 23.204], [0.714, 2.987, 19.446], [2.438, 6.143, 23.487], [7.557, 4.267, 20.963], [4.196, 9.982, 23.004], [7.606, 2.63, 19.537], [2.438, 7.579, 25.012], [4.193, 4.733, 23.005], [4.188, 3.477, 24.587], [4.12, 3.023, 19.332], [2.436, 3.37, 21.177], [0.674, 9.716, 20.934], [7.688, 7.256, 23.201], [4.241, 8.349, 19.479], [4.011, 0.448, 19.284], [7.686, 4.73, 23.007], [2.484, 7.126, 19.749], [9.604, 7.02, 19.521], [2.406, 1.915, 19.68], [4.19, 7.257, 23.199], [9.435, 0.891, 23.49], [2.426, 0.628, 21.355], [9.397, 3.329, 21.05], [9.249, 2.783, 17.594], [5.944, 5.837, 21.36], [7.687, 9.981, 23.007], [5.739, 1.83, 19.518], [5.937, 4.767, 24.964], [9.488, 0.614, 21.306], [5.81, 3.228, 21.146], [0.866, 5.842, 19.466], [0.686, 9.982, 23.003], [9.526, 1.872, 19.497], [9.44, 7.578, 25.013], [4.243, 9.723, 20.958], [4.191, 8.727, 24.588], [0.685, 2.006, 23.196], [0.661, 4.434, 20.892], [4.357, 0.623, 16.406], [5.998, 2.716, 17.526], [9.305, 5.834, 21.156], [5.939, 6.14, 23.491], [4.188, 2.007, 23.198], [9.437, 6.142, 23.489], [5.938, 10.017, 24.966], [2.439, 10.02, 24.956], [9.124, 5.821, 17.904], [2.435, 2.329, 25.011], [2.476, 5.908, 21.399], [4.154, 4.464, 20.902], [9.683, 8.536, 17.178], [9.438, 2.328, 25.014], [9.488, 8.528, 21.103], [8.828, 1.232, 14.3], [4.077, 4.622, 16.317], [7.687, 3.972, 17.657], [0.631, 8.514, 13.081], [4.472, 9.473, 17.613], [7.911, 9.738, 17.245], [7.297, 8.185, 16.121], [2.425, 8.594, 21.16], [7.724, 7.942, 19.302], [0.191, 0.609, 16.495], [3.577, 0.367, 14.478], [0.777, 5.42, 14.696], [7.832, 9.238, 11.021], [6.024, 8.534, 21.117], [5.213, 7.459, 17.501], [4.901, 9.368, 14.636], [2.061, 9.686, 14.947], [5.997, 0.559, 21.167], [0.873, 9.61, 17.522], [5.303, 6.098, 16.091], [4.094, 5.839, 19.427], [1.787, 4.831, 13.172], [2.389, 2.189, 17.591], [3.598, 0.593, 12.468], [7.126, 5.285, 16.221], [8.663, 6.822, 16.26], [6.97, 5.15, 19.184], [2.621, 8.736, 17.579], [7.876, 0.548, 15.828], [7.496, 4.018, 11.713], [1.066, 4.353, 16.285], [0.895, 4.463, 11.485], [0.951, 2.41, 16.104], [2.884, 2.21, 15.011], [6.217, 10.183, 18.288], [4.113, 2.696, 16.675]]}, "run_times": ["melt and quench of 2 cells with the learned potential PET-MAD, 64 runs (180 atoms): 2,368 to 6,278 s each on 4 vCPUs (AMD EPYC, Intel Xeon).", "r²SCAN relaxation, 126 runs (180 atoms): 95 to 953 s each on 16 vCPUs (AMD EPYC, Intel Xeon).", "HSE06 single point, 4 runs (180 atoms): 495 to 912 s each on 16 vCPUs (AMD EPYC, Intel Xeon)."]}